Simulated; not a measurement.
{"formula": "SrHfAs2", "space_group": "R-3m", "property": "Bader charges", "method": {"name": "r²SCAN, with Bader's analysis of the density", "program": "our DFT code", "known_error": "In our tests on over 100 crystals, our DFT code's and VASP's mean charges of an element differed by 0.01 e in the median, and by about 0.3 e at most, in perchlorates, where our DFT code's match a calculation with all the electrons."}, "notes": ["A Bader charge is not an oxidation state: in a salt it's usually smaller, and in an alloy it also counts how the atoms share the space.", "Our own script averages the atoms' charges, and gives any maximum of the density on a bond between two like atoms of a non-metal or metalloid to those atoms.", "Electrons between the atoms, as in an electride, count as an atom's unless the density has a maximum there.", "The values leave out spin–orbit coupling."], "structure": {"cell": {"a": 4.019, "c": 21.134}, "sites": [["Sr", "3a", 0, 0, 0], ["Hf", "3b", 0, 0, 0.5], ["As", "6c", 0, 0, 0.2368]], "relaxed_in": "r²SCAN", "starting_structure": "a calculated one from the Alexandria database"}, "values": {"mean_charges_e": {"Sr": 1.39, "Hf": 1.9, "As": -1.64}, "mean_basin_volumes_Å3": {"Sr": 18.9, "Hf": 14.6, "As": 32.5}}, "ground_state": {"method": "r²SCAN", "program": "our DFT code", "energy_above_hull_meV_per_atom": 0, "magnetic_order": "none"}, "run_times": {"this_property": ["Our DFT code, r²SCAN single point with Bader charges (4 atoms, 2,704 k-points): 29 s on 4 vCPUs (AMD EPYC)."]}}